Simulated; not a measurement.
{"formula": "Y3InO6", "space_group": "Cmc2_1", "property": "dielectric response", "method": {"name": "r²SCAN perturbation theory, at 0 K", "program": "dft", "known_error": "In our tests against measurements, in r²SCAN, electronic permittivities of main-group and closed-shell compounds were typically 4% too high (65 crystals), and static ones under 20 were 4% off (85, mostly measured at room temperature)."}, "notes": ["The indices and the reflectance, at normal incidence, hold well below the gap and above the vibrations, and the polarisability is by Clausius and Mossotti's relation. A single permittivity is a mean over directions, and the single index and the reflectance follow from the mean electronic permittivity. The principal indices are listed lowest first, and the birefringence is their spread.", "Tensors have x along a and y in the plane of a and b, and a Born tensor is that of the atom at its site's listed position, with a row for each direction of the field. An element's sites are numbered in the structure's order.", "The listed frequencies are harmonic, at Γ and transverse, with each degenerate set given once. Stability away from Γ wasn't calculated.", "The static permittivity is for a cell that keeps its shape, so it leaves out any part from a piezoelectric strain.", "The remaining notes are on the crystal's structure and ground state.", "The gap in r²SCAN is typically 20 to 30% too narrow, by our tests."], "caution": "Some of these results are doubtful; see the notes after them.", "structure": {"cell": {"a": 8.9, "b": 11.124, "c": 5.56}, "sites": [["Y", "4a", 0, 0.1009, 0], ["Y", "8b", 0.1969, 0.3927, 0.0539], ["In", "4a", 0, 0.3209, 0.5692], ["O", "4a", 0, 0.2806, 0.2146], ["O", "4a", 0, 0.4756, 0.7862], ["O", "8b", 0.1608, 0.0187, 0.2756], ["O", "8b", 0.1637, 0.2349, 0.7743]], "relaxed_in": "r²SCAN", "starting_structure": "a calculated one from the Alexandria database"}, "values": {"static_permittivity": 15.8, "electronic_permittivity": 4.12, "ionic_permittivity": 11.6, "refractive_index": 2.03, "principal_refractive_indices": [1.991, 2.021, 2.079], "birefringence": 0.089, "reflectance_below_the_gap": 0.116, "electronic_polarisability_Å3_per_formula_unit": 16.8, "static_permittivity_tensor": [[14.5, 0, 0], [0, 14.9, 0], [0, 0, 17.9]], "electronic_permittivity_tensor": [[3.96, 0, 0], [0, 4.08, 0], [0, 0, 4.32]], "born_charges_e": [{"site": "Y1", "mean": 3.72, "tensor": [[3.58, 0, 0], [0, 3.78, -0.13], [0, -0.01, 3.79]]}, {"site": "Y2", "mean": 3.73, "tensor": [[3.78, 0.29, 0.26], [0.17, 3.67, -0.1], [0.14, -0.11, 3.74]]}, {"site": "In", "mean": 3.01, "tensor": [[2.65, 0, 0], [0, 3.02, -0.18], [0, -0.1, 3.36]]}, {"site": "O1", "mean": -2.3, "tensor": [[-2.09, 0, 0], [0, -2.35, -0.13], [0, -0.09, -2.46]]}, {"site": "O2", "mean": -2.31, "tensor": [[-2.2, 0, 0], [0, -2.38, 0], [0, 0.04, -2.35]]}, {"site": "O3", "mean": -2.46, "tensor": [[-2.52, -0.06, -0.22], [-0.03, -2.22, -0.13], [-0.12, -0.12, -2.64]]}, {"site": "O4", "mean": -2.33, "tensor": [[-2.23, 0.3, 0.08], [0.37, -2.48, -0.26], [0.22, -0.28, -2.27]]}], "infrared_active_frequencies_cm-1": [49, 112, 126, 137, 141, 151, 162, 165, 174, 174, 188, 224, 226, 233, 241, 254, 277, 289, 291, 298, 301, 319, 323, 339, 343, 359, 377, 382, 396, 408, 410, 419, 429, 453, 457, 496, 514, 541, 553, 559, 563, 605, 608, 617], "permittivity_that_each_adds": [1.34, 0.11, 0.02, 0.01, 0.2, 0.12, 0.14, 0.02, 0.19, 0.45, 0.09, 0.0, 0.37, 0.26, 0.23, 0.81, 0.19, 0.0, 0.01, 2.17, 1.8, 0.08, 0.33, 1.5, 0.0, 0.14, 0.1, 0.09, 0.0, 0.08, 0.32, 0.08, 0.04, 0.02, 0.0, 0.11, 0.01, 0.0, 0.0, 0.09, 0.0, 0.01, 0.08, 0.0], "other_optical_frequencies_cm-1": [69, 138, 145, 168, 202, 243, 296, 349, 365, 376, 411, 510, 565], "highest_polar_longitudinal_frequency_cm-1": 659}, "ground_state": {"method": "r²SCAN", "program": "dft", "energy_above_hull_meV_per_atom": 57, "magnetic_order": "none"}, "notes_on_the_results": {"notes": ["The k-mesh may be coarse for the vibrations. It wasn't refined further, since a small error in their forces would change the static permittivity by under 4%.", "Of the 11.6 that the ions add to the mean permittivity, 2.17 comes from the vibration at 298 cm⁻¹ (kinetic energy 76% O and 22% Y), 1.80 from that at 301 cm⁻¹ (53% O and 46% Y) and 1.50 from that at 339 cm⁻¹ (86% O and 11% Y). The lowest vibration that adds 0.1 or more is at 49 cm⁻¹ (70% In, 17% O and 12% Y), and adds 1.34. The polar vibrations' mean frequency, weighted by what each adds and taken over inverse squares, is 129 cm⁻¹.", "The lowest optical vibration's kinetic energy is 70% In, 17% O and 12% Y, and the highest one's 96% O.", "The remaining notes are on the crystal's structure and ground state.", "Another structure of this formula, one built by analogy in space group R-3, lies 49 meV per atom below the crystal."]}, "run_times": {"this_property": ["r²SCAN DFPT Γ-point phonons, permittivity and Born charges with their ground state (20 atoms, 36 k-points, further k-points of its own for the field's response): 59 s on 16 vCPUs (AMD EPYC)."]}}